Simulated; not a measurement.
{"formula": "TlPuS2", "space_group": "R-3m", "property": "effective masses", "method": {"name": "r²SCAN+rVV10 without spin–orbit coupling or phonons, as the bare bands' conductivity masses, averaged over each edge's carriers at 300 K", "program": "The DFT code and BoltzTraP2 26.3.1", "known_error": "We have no test on magnets or on bands as narrow as its electrons', whose masses depend strongly on the functional, and whose real carriers often hop as small polarons."}, "notes": ["A carrier's mass is the harmonic mean over directions.", "The distance to the next band is the least at one k-point, among the states within 0.1 eV of the edge.", "The masses are averaged over magnetic domains.", "The moments are held in their order, which a real crystal may have lost at 300 K. Another order, even of nearly the same energy, can halve or double a heavy mass.", "Values are capped at 50 mₑ. A heavier mass is only rough, and the interpolation's noise can make it far too light.", "In reality an actinide's 5f bands are much changed by spin–orbit coupling and by correlation, which are left out, so the figures for any edge that is made of them are only a rough guide.", "The remaining notes are on the crystal's structure and ground state.", "A partly filled 5f shell has several states in r²SCAN, and a calculation can end in one that is up to 0.1 eV per atom above the lowest, with another gap and another ranking of the magnetic orders.", "r²SCAN puts the filled 5f levels of plutonium too high and the empty ones too low, so the real gap may be much wider than r²SCAN's.", "r²SCAN+rVV10 can choose the wrong magnetic order, or give one to a crystal that really has none."], "caution": "Some of these results are doubtful; see the notes after them.", "values": {"electron_mass_mₑ": 11, "electron_masses_by_direction_mₑ": {"in the ab plane": 7.4, "along c": "over 50"}, "electron_density_of_states_mass_mₑ": 19, "effective_density_of_conduction_states_at_300_K_per_cm3": 2.2e+21, "distance_to_the_next_conduction_band_of_its_spin_eV": 0.0, "hole_mass_mₑ": 0.78, "hole_masses_by_direction_mₑ": {"in the ab plane": 0.52, "along c": "over 50"}, "hole_density_of_states_mass_mₑ": 1.3, "effective_density_of_valence_states_at_300_K_per_cm3": 3.7e+19, "distance_to_the_next_valence_band_of_its_spin_eV": 0.5}, "structure": {"cell": {"a": 4.114, "c": 22.06}, "sites": [["Tl", "3a", 0, 0, 0], ["Pu", "3b", 0, 0, 0.5], ["S", "6c", 0, 0, 0.2339]], "relaxed_in": "r²SCAN+rVV10", "starting_structure": "a calculated one from the Alexandria database"}, "ground_state": {"method": "r²SCAN+rVV10", "program": "dft", "energy_above_hull_meV_per_atom": 0, "magnetic_order": "antiferromagnetic", "kind_of_order_is_decided_in_this_method": false}, "notes_on_the_results": {"notes": ["Electrons: 7.41 mₑ in the ab plane and 450 along c, with a harmonic mean of 11.0. Their density-of-states mass, with all bands and valleys, is 19.5 mₑ. At the edge's own wavevector, the next band of its spin lies 0.09 eV higher. Among the states within 0.1 eV of the edge, that vertical distance falls to zero.", "Holes: 0.52 mₑ in the ab plane and 1000 along c, with a harmonic mean of 0.78. Their density-of-states mass, with all bands and valleys, is 1.29 mₑ. At the edge's own wavevector, the next band of its spin lies 0.60 eV lower. Among the states within 0.1 eV of the edge, that vertical distance falls to about 0.50 eV.", "The gap of these bands, 0.35 eV, is well under HSE06's, 1.99, so their edges may be other states than the real ones, or have other shapes.", "The magnetic cell is twice as large as the crystal's primitive cell. That folds the bands, so the next band can be the same one, brought from another wavevector.", "The remaining notes are on the crystal's structure and ground state.", "The ground state's moments on plutonium are the spins alone, without the orbital moments that spin–orbit coupling brings. The real moments on plutonium, and their order, may be quite different, or they may vanish.", "The magnetic order is undecided, since the lowest states are too close to rank with confidence.", "A distortion to a lower symmetry strains the crystal by up to 0.8%, which is averaged out in the structure that is given."]}, "run_times": {"this_property": ["r²SCAN+rVV10 single point with band energies, 6 runs (8 atoms, 200 k-points, spin-polarised): from 45 s (bands at 72 k-points) to 99 s (bands at 320 k-points) on 16 vCPUs, summing to 7.3 min.", "BoltzTraP2, band interpolation and Boltzmann transport (8 atoms, 8 bands, 589 irreducible k-points): 8 s on 4 vCPUs (Intel Xeon).", "Together these used 2.0 vCPU-hours."]}}